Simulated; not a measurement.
{"formula": "LaWN3", "space_group": "R3c", "property": "lattice thermal conductivity", "of": {"temperature_K": 300}, "method": {"name": "the phonons' Boltzmann equation with three-phonon, four-phonon and isotope scattering, and wave-like tunnelling between branches, on forces from r²SCAN", "program": "The DFT code, phono3py 4.13 and FourPhonon 1.3, with our own scripts for the force constants", "known_error": "In our test of r²SCAN near 300 K on 44 crystals that are bonded in three dimensions, it lay typically 13% above single crystals' measured values and 50% above polycrystals', and one in ten was off by a factor of 2."}, "notes": ["The crystal is taken as perfectly ordered, and any mixing of its elements on one kind of site, as in a solid solution, would usually lower the conductivity, and greatly if their masses differ widely.", "The conductivity is a mean over directions, for the perfect lattice as it is at 0 K, whether or not that survives to this temperature.", "The force constants were fitted to the forces in 142 randomly displaced supercells, with Born charges found by perturbation theory with r²SCAN.", "The strongest bonds set the cubic forces' share, which says little of a loosely held atom.", "The carriers' medians are weighted by the heat that each mode carries, and that of the free path needn't be the product of the other two. These medians follow whichever modes still carry the heat, so more scattering can raise them.", "Branches are counted from the lowest at each wavevector.", "The phonons' mesh has 1,215 wavevectors, and a listed mode's share of the heat is that of all its equivalent wavevectors together. The modes nearest Γ also stand for the longer waves that the mesh misses, so their shares, and those of the lowest frequencies, depend on the mesh.", "Tunnelling between branches is in the conductivity, and is left out of the shares of the heat and of the medians.", "Wavevectors q are in the reciprocal axes of the conventional cell.", "The values leave out spin–orbit coupling.", "The remaining notes are on the crystal's structure and ground state.", "The gap in r²SCAN is typically 20 to 30% too narrow, by our tests."], "values": {"conductivity_W_per_m_K": 7.5, "conductivity_by_axis_W_per_m_K": {"a": 7.8, "b": 7.8, "c": 6.9}, "isotopically_pure_conductivity_W_per_m_K": 7.5, "conductivity_in_100_nm_grains_W_per_m_K": 5.7, "conductivity_by_axis_within_one_100_nm_grain_W_per_m_K": {"a": 6.1, "b": 6.1, "c": 4.9}, "frequency_below_which_heat_is_carried_in_100_nm_grains_cm-1": {"50%": 107, "90%": 373}, "percent_of_heat_by_the_lowest_three_branches_in_100_nm_grains": 46, "lattice_thermal_diffusivity_mm2_per_s": 3.1, "isochoric_heat_capacity_MJ_per_m3_K": 2.45, "heat_carriers": {"median_free_path_nm": 16, "median_speed_km_per_s": 3.1, "median_lifetime_ps": 6.8, "percent_of_heat_capacity_that_carries_half_the_heat": 2.6}, "frequency_below_which_heat_is_carried_cm-1": {"50%": 79, "90%": 347}, "percent_of_heat_by_frequency_cm-1": {"0 to 50": 28, "50 to 100": 31, "100 to 150": 11, "150 to 200": 6, "200 to 250": 3, "250 to 300": 5, "300 to 350": 6, "350 to 400": 4, "400 to 450": 3, "over 450": 3}, "percent_of_heat_by_branch": {"1": 18, "2": 18, "3": 22, "4": 3, "5": 2, "6": 2, "7 to 30": 34}, "modes_that_carry_the_most_heat": [{"branch": 3, "at": "q = (1/9, 0, 0)", "equivalent_wavevectors": 6, "frequency_cm-1": 46, "speed_km_per_s": 6.0, "lifetime_ps": 23, "percent_of_heat": 3.7}, {"branch": 3, "at": "q = (0, 0, 1/5)", "equivalent_wavevectors": 2, "frequency_cm-1": 28, "speed_km_per_s": 5.9, "lifetime_ps": 100, "percent_of_heat": 3.3}, {"branch": 3, "at": "q = (1/9, 0, 1/5)", "equivalent_wavevectors": 6, "frequency_cm-1": 56, "speed_km_per_s": 6.0, "lifetime_ps": 24, "percent_of_heat": 3.1}, {"branch": 1, "at": "q = (0, 1/9, 1/5)", "equivalent_wavevectors": 6, "frequency_cm-1": 32, "speed_km_per_s": 3.4, "lifetime_ps": 46, "percent_of_heat": 1.9}, {"branch": 1, "at": "q = (1/9, 0, 0)", "equivalent_wavevectors": 6, "frequency_cm-1": 22, "speed_km_per_s": 3.5, "lifetime_ps": 33, "percent_of_heat": 1.9}, {"branch": 2, "at": "q = (1/9, 0, 0)", "equivalent_wavevectors": 6, "frequency_cm-1": 24, "speed_km_per_s": 3.3, "lifetime_ps": 36, "percent_of_heat": 1.8}, {"branch": 2, "at": "q = (0, 1/9, 1/5)", "equivalent_wavevectors": 6, "frequency_cm-1": 32, "speed_km_per_s": 3.4, "lifetime_ps": 35, "percent_of_heat": 1.5}, {"branch": 2, "at": "q = (1/9, 0, 1/5)", "equivalent_wavevectors": 6, "frequency_cm-1": 28, "speed_km_per_s": 3.2, "lifetime_ps": 37, "percent_of_heat": 1.4}], "heat_capacity_weighted_anharmonic_linewidth_percent_of_frequency": 1.8, "cubic_forces_at_classical_thermal_displacements_percent_of_harmonic": 13, "four_phonon_percent_of_heat_carrying_phonons_scattering": 6, "tunnelling_percent_of_conductivity": 7}, "structure": {"cell": {"a": 5.681, "c": 13.925}, "sites": [["La", "6a", 0, 0, 0], ["W", "6a", 0, 0, 0.2479], ["N", "18b", 0.0006, 0.4511, 0.0186]], "relaxed_in": "r²SCAN", "starting_structure": "a calculated one from the Materials Project"}, "ground_state": {"method": "r²SCAN", "program": "dft", "energy_above_hull_meV_per_atom": 0, "magnetic_order": "none"}, "notes_on_the_results": {"notes": ["The conductivity would be 6% higher without four-phonon scattering, and unchanged in the relaxation-time approximation.", "Our own correction for the longest sound waves, which phono3py's mesh samples poorly, gives 8% of the conductivity.", "The grains' walls are taken to scatter every phonon. The conductivity in grains includes 0.45 W/(m K) of tunnelling, which was calculated again with the walls' scattering added to the modes' widths. The values by axis within one grain include tunnelling.", "Tunnelling isn't calculated again for the mean values without four-phonon scattering and with one isotope of each element, but is held at 0.49 W/(m K).", "By the fitted force constants, the lowest optical mode at Γ is 94 cm⁻¹, with 85% of its kinetic energy on N and 10% on La; and the lowest mode of the waves that double the cell, at q = (1/2, 0, 1/2), is 76 cm⁻¹, moving the atoms mostly perpendicular to c, with 53% of its kinetic energy on La and 37% on W. A mode can be low because its atoms are heavy, so these shares needn't show which atom is held most loosely.", "A separate calculation of its harmonic spectrum, by frozen waves, found no imaginary mode at its own wavevectors."]}, "run_times": {"this_property": ["Drawing of randomly displaced supercells: 1 s on 4 vCPUs (AMD EPYC).", "r²SCAN single point, 60 runs: from 10 s (50 atoms, 9 k-points) to 24 s (50 atoms, 12 k-points) on 16 vCPUs (AMD EPYC), summing to 12 min.", "r²SCAN single point, 86 runs: from 16 s (30 atoms, 12 k-points) to 36 s (40 atoms, 12 k-points) on 4 vCPUs (AMD EPYC), summing to 37 min.", "r²SCAN DFPT permittivity and Born charges with their ground state (10 atoms, 5×5×5 k-mesh, further k-points of its own for the field's response): 19 s on 16 vCPUs (AMD EPYC).", "phono3py and FourPhonon, phonon Boltzmann transport with three-phonon scattering and randomly sampled four-phonon processes, after a fit of force constants to given forces (10 atoms, 1,215 three-phonon q-points): 2.8 min on 16 vCPUs (Intel Xeon).", "Together these used 6.6 vCPU-hours."]}}